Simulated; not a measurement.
{"formula": "Mg2Pd8Ga", "space_group": "C2/m", "property": "orbital make-up of the electronic states", "method": {"name": "r²SCAN, with Löwdin's projections of the states", "program": "our DFT code", "known_error": "In our tests on 61 crystals, our DFT code and VASP agreed within 0.05 eV on a centre and 1 point on a share nine times in ten, but another choice of orbitals often changes a share by 10 to 60% of itself, and typically moves a centre by 0.1 eV, or by 0.3 for an early metal's d and 0.7 for a metal's p."}, "notes": ["Our DFT code projects the states on free atoms' orbitals, made orthogonal by Löwdin's method, and our own script averages over energy, so counts and shares are approximate.", "A shell's centre is the mean energy of the middle 80% of its filled states, over all its element's atoms, and its marks are the means around their 10% and 90% points. Its count includes its share of the bonds, so a formally empty shell has one too.", "Energies are from the Fermi level, and states are counted down to −12 eV, or −17 for Ga 4s and Ga 4p. A shell may have gaps between its marks, so its centre is a mean and needn't be a level. Weight in a distant band can pull a mark far out, and the centre too.", "Densities of states are of both spins, and are converged to about 5%, except beside narrow peaks and in dips. Those at the Fermi level are averaged over about 0.1 eV, so beside a steep edge they take in its tail.", "The rest of the states lies in shells that aren't named, such as most elements' outer s, or in no orbital, as between the atoms. Most metals' empty p shells aren't projected on, so their neighbours' counts and shares take in part of that weight."], "values": {"filled_shells": {"Pd 4d": {"electrons_per_atom": 9.5, "centre_eV": -2.64, "lower_mark_eV": -4.5, "upper_mark_eV": -0.9}, "Ga 4s": {"electrons_per_atom": 1.2, "centre_eV": -6.86, "lower_mark_eV": -8.2, "upper_mark_eV": -1.6}, "Ga 4p": {"electrons_per_atom": 2.0, "centre_eV": -3.78, "lower_mark_eV": -5.4, "upper_mark_eV": -1.0}}, "states_at_the_fermi_level_per_eV_per_atom": 0.3, "mean_states_per_eV_per_atom_in_ranges_from_the_fermi_level": {"−1.5 to 0 eV": 1.23, "−0.3 to 0 eV": 0.5, "0 to 0.3 eV": 0.32, "0 to 1.5 eV": 0.32}, "shares_at_the_fermi_level_percent": {"Pd 4d": 61, "Ga 4p": 10, "Ga 4s": 2, "the rest": 27}, "states_at_the_fermi_level_per_eV_per_atom_of_its_element": {"Pd 4d": 0.25, "Ga 4s": 0.072, "Ga 4p": 0.34}}, "structure": {"cell": {"a": 13.971, "b": 4.111, "c": 5.947, "beta": 103.56}, "sites": [["Mg", "4i", 0.2814, 0, 0.3443], ["Pd", "4i", 0.0931, 0, 0.448], ["Pd", "4i", 0.1723, 0, 0.9153], ["Pd", "4i", 0.3513, 0, 0.8026], ["Pd", "4i", 0.4627, 0, 0.2607], ["Ga", "2a", 0, 0, 0]], "relaxed_in": "r²SCAN", "starting_structure": "a calculated one from the Alexandria database"}, "ground_state": {"method": "r²SCAN", "program": "our DFT code", "energy_above_hull_meV_per_atom": 39, "magnetic_order": "none"}, "notes_on_the_results": {"notes": ["Within 1.5 eV of the Fermi level the density of states, per eV and atom and averaged over about 0.1 eV, is highest (2.09) at −1.35 eV. Within 1.5 eV of the Fermi level it is lowest (0.28) at the upper end of that range."]}, "run_times": {"this_property": ["Our DFT code, r²SCAN single point with density of states (11 atoms, 486 k-points, 3,468-point k-mesh for the density of states): 89 s on 16 vCPUs (AMD EPYC)."]}}